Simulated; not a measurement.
{"formula": "SrTiO3", "space_group": "Pm-3m", "property": "point defect", "of": {"defect": "interstitial H"}, "method": {"name": "r²SCAN supercell at one k-point, searched from several starting structures in PBEsol, corrected for its size, and set against HSE06's band edges, with the energies of the states that are stable or nearly so from a larger supercell of 130 atoms", "program": "VASP 6.6.1, with our DFT code for the band edges and the permittivity, and pydefect 0.10.1 for the correction", "known_error": "Hydrogen's levels were 0.07 eV from measured ones on average in eight semiconductors, though in wide gaps it came out deep where a shallow state is also seen; formation energies were 0.5 eV off for Schottky and Frenkel pairs, nearly all in halides, and a like calculation of neutral oxygen vacancies was 0.8 eV off; those tests had no larger supercell."}, "notes": ["Charges from +1 to −1 were calculated, in a supercell of 60 atoms whose images lie 9.6 Å apart. There, at one mean-value k-point, away from Γ, VASP relaxed ten defect structures with PBEsol, and then, with r²SCAN, the best at each charge that the defect held. A relaxation stops, often at its first step in the second functional, once it is predicted to gain under 4 meV more in the first or 8 meV in the second, and that gain is counted. One that runs out of steps may have up to 50 meV left. The size correction (after Kumagai and Oba) uses a static permittivity taken as over 200. In our DFT code's perturbation theory with r²SCAN a polar vibration is imaginary, at 87i cm⁻¹, so the crystal has no static permittivity of its own, and that vibration is taken as real and very soft.", "Only its likeliest places were calculated, so a lower one may have been missed. Only the nearest neighbours are listed, so longer bonds may be left out. In such a compound of Ti, HSE06's gap may be too wide as well as too narrow, and the levels' depths err with it. The edges' error also passes into the formation energies of charged states, and of those with a shallow or localised carrier.", "The remaining notes are on the crystal's structure and ground state.", "The gap in r²SCAN is typically 20 to 30% too narrow, by our tests."], "caution": "Some of these results are doubtful; see the notes after them.", "values": {"host_band_gap_eV": 3.34, "stable_charges": [1, 0], "transition_levels": [{"charges": "+1/0", "above_valence_band_eV": 3.34, "below_conduction_band_eV": 0.0, "kind": "shallow donor"}], "formation_energy_with_fermi_level_at_valence_band_top_eV": {"+1": -1.3, "0": 2.04}, "formation_energy_with_fermi_level_in_mid_gap_eV": 0.37, "growth_for_these_energies": {"favours_the_defect": "most", "chemical_potentials_from_elements_at_0_K_eV": {"H": -0.71}, "in_equilibrium_with": ["H₂ gas at 1000 K and 1 bar"]}}, "structure": {"cell": {"a": 3.907}, "sites": [["Sr", "1a", 0, 0, 0], ["Ti", "1b", 0.5, 0.5, 0.5], ["O", "3c", 0, 0.5, 0.5]], "relaxed_in": "r²SCAN", "starting_structure": "a measured one from the Crystallography Open Database"}, "ground_state": {"method": "r²SCAN", "program": "our DFT code", "energy_above_hull_meV_per_atom": 0, "magnetic_order": "none"}, "notes_on_the_results": {"notes": ["The perfect crystal gains by a distortion that a defect or a carrier set off in another calculation, so it is probably unstable at 0 K, and these numbers are for the undistorted form.", "Aligned by the mean electrostatic potential, HSE06's valence-band top lies 0.70 eV below r²SCAN's, and its conduction-band bottom 0.40 eV above r²SCAN's, whose gap is 2.24 eV with the supercell's settings. Unless it is said below, a deep level stays put while those edges move, so its depth changes by that edge's shift.", "With r²SCAN, VASP also relaxed the states that are stable or nearly so in a larger supercell, of 130 atoms whose images lie 12.4 Å apart, and corrected them likewise. That changed their energies by −0.07 eV at +1. The results include those changes, while the structures and any other state's energy are the first cell's. Counting from the valence-band top, the first cell alone gave (+1/0) shallow, under 0.01 eV from the conduction-band bottom by a hydrogen-like model.", "The level (+1/0) is shallow: no deeper state of its electron was found by a search that began in PBEsol, and a hydrogen-like model with a calculated band mass of 0.9 free-electron masses binds it by under 0.01 eV.", "At a charge of +1, it has 1 O at 0.97 Å.", "With the Fermi level at the valence-band top, the formation energy is 6.29 eV at a charge of −1. By these runs that charge is never stable, and in a larger cell the defect may not keep it.", "H₂ is taken as no richer than at 1000 K and 1 bar, and all else is at 0 K. Steam and hydrogen's other gaseous compounds are counted only as solids at 0 K, so in a crystal that hydrogen reduces easily the true formation energy is higher. With the Fermi level less than 1.30 eV above the valence-band top its energy is below zero, so it would form until it had pushed the Fermi level back."]}, "run_times": {"this_property": ["Our DFT code, r²SCAN single point (5 atoms, 128 k-points): 6 s on 4 vCPUs (Intel Xeon Platinum 8259CL).", "Our DFT code, HSE06 single point (5 atoms, 128 k-points): 5 s on 16 vCPUs (AMD EPYC).", "Our DFT code, r²SCAN single point with band energies (5 atoms, 500 k-points, bands at 4 k-points): 4 s on 4 vCPUs (AMD EPYC).", "Our DFT code, r²SCAN DFPT Γ-point phonons, permittivity and Born charges with their ground state (5 atoms, 256 k-points, 256-point k-mesh for the density and further k-points of its own for the field's response): 16 s on 4 vCPUs (Intel Xeon 6975P-C).", "pydefect, finite-size charge corrections, 13 runs: 2 to 3 s each on 4 vCPUs, summing to 31 s.", "Its runs, timed or not, include those on the perfect crystal, and any on an element, but not those behind its hull of competing phases."]}}